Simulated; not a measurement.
{"formula": "TbRh4B4", "space_group": "P4_2/nmc", "property": "relaxed structure and formation energy", "method": {"name": "r²SCAN", "program": "our DFT code", "known_error": "On compounds of trivalent lanthanides with 4f in the core in our tests, it missed measured volumes by 1.5% and five formation enthalpies by 0.1 eV per atom on average. Its competing phases and elements may have used one too. Put on one zero, their energies agreed within 0.13 meV per atom in nine of ten, but about one magnetic run in fifty ended in another state."}, "notes": ["A learned potential took the relaxation's first steps, and DFT finished it. No distortion of lower symmetry was looked for, except any that an order of spins or orbitals brings, so the crystal may be unstable against one.", "The hull is built from a list of measured and predicted phases of these elements, in the same method. Most of those were relaxed by a learned potential and then loosely by DFT, which in a few left the potential's cell as it was.", "The states at the Fermi level are averaged over about 0.1 eV.", "The formation energy is relative to hcp Tb (taken without spin, though weak 5d moments would lower it by about 20 meV per atom), fcc Rh and α-rhombohedral B.", "A real form can lie above another if it is made at high pressure or temperature. DFT can also misrank two forms, as r²SCAN puts rutile above anatase, and hcp Co above bcc.", "Tb is calculated as trivalent, with its 4f electrons held in the core, so their moment and levels are left out. Its PAW file is pslibrary's, regenerated with an added f projector that was set by agreement with VASP.", "Holding 4f in the core leaves false steps in formation energy from one lanthanide to the next. The energy above the hull mostly cancels these steps. A frozen 4f shell overstates the lanthanides' contraction. In our r²SCAN tests against measured cells, insulators' volumes were typically 2% too large with Pr or Nd and 1 to 2% too small with Dy to Tm, against 0.5% too large with Y, La or Lu."], "structure": {"origin_choice": 2, "cell": {"a": 5.309, "c": 7.422}, "sites": [["Tb", "2a", 0.75, 0.25, 0.75], ["Rh", "8g", 0.25, 0.5016, 0.6049], ["B", "8g", 0.25, 0.0801, 0.9004]], "relaxed_in": "r²SCAN", "before_relaxation": {"source": "a calculated one from the Materials Project", "space_group": "P4_2/nmc", "origin_choice": 2, "cell": {"a": 5.348, "c": 7.476}, "sites": [["Tb", "2a", 0.75, 0.25, 0.75], ["Rh", "8g", 0.25, 0.501, 0.6057], ["B", "8g", 0.25, 0.0812, 0.9014]]}}, "values": {"formation_energy_eV_per_atom": -0.646, "energy_above_hull_meV_per_atom": 17, "band_gap_eV": 0.0, "states_at_fermi_level_per_eV_per_atom": 0.48, "unenhanced_sommerfeld_coefficient_mJ_per_K2_per_mol_of_atoms": 1.13, "density_g_per_cm3": 9.74, "volume_Å3_per_atom": 11.62, "magnetic_order_without_4f_moments": "none", "dimensions_of_bonding": 3, "is_polar": false, "nearest_neighbours_Å": {"B–B": 1.8, "Rh–B": 2.19, "Tb–Rh": 2.95}, "neighbours": {"Tb": "12 Rh (4 at 2.95 and 8 at 3.16 Å) and 12 B (8 at 3.02 and 4 at 3.13 Å)", "Rh": "5 B (2 at 2.19, 2 at 2.21 and 1 at 2.24 Å), 6 Rh at 2.64 to 3.08 Å and 3 Tb (1 at 2.95 and 2 at 3.16 Å)", "B": "1 B at 1.80 Å, 5 Rh (2 at 2.19, 2 at 2.21 and 1 at 2.24 Å) and 3 Tb (2 at 3.02 and 1 at 3.13 Å)"}, "lowest_mixture_of_other_formulas": [{"formula": "Tb2Rh9B6", "space_group": "P6/mmm", "share_of_atoms": 0.63, "formation_energy_eV_per_atom": -0.711, "structure_is_from": "the Materials Project"}, {"formula": "TbRhB4", "space_group": "Pbam", "share_of_atoms": 0.222, "formation_energy_eV_per_atom": -0.676, "structure_is_by_analogy": true}, {"formula": "RhB", "space_group": "P6_3/mmc", "share_of_atoms": 0.148, "formation_energy_eV_per_atom": -0.435, "structure_is_from": "the Materials Project"}], "energy_above_that_mixture_meV_per_atom": 17}, "notes_on_the_results": {"notes": ["Another structure of this formula, one built by analogy with a form of TbIr₄B₄, in space group P4_2/n, lies 13 meV per atom below the crystal. That structure has a formation energy of −0.658 eV per atom and 12.4 Å³ per atom, and is listed with 18 atoms in its primitive cell. On its own mesh of k-points, that structure's gap is zero in r²SCAN.", "The relaxed crystal is itself among the listed phases, one from the Materials Project, and the Materials Project or the COD lists a sample in its space group.", "No lower state came from starting with parallel or opposed spins."]}, "run_times": {"relaxation_and_ground_state": ["The learned potential PET-OMat, first guess at the structure, which DFT may not use (18 atoms): 9 s on 4 vCPUs (Intel Xeon).", "Our DFT code, r²SCAN single point, 7 runs (18 atoms): from 13 s to 42 s (both of those: 150 k-points, spin-polarised, light settings) on 4 vCPUs (AMD EPYC), summing to 2.6 min.", "Our DFT code, r²SCAN single point, 4 runs (18 atoms): from 11 s (490 k-points) to 30 s (150 k-points, spin-polarised, light settings) on 16 vCPUs, summing to 66 s.", "Our DFT code, r²SCAN relaxation (18 atoms, 245 k-points, 5 steps): 15 s on 16 vCPUs (AMD EPYC).", "Our DFT code, r²SCAN single point with band energies (18 atoms, 216 k-points, bands at 123 k-points): 11 s on 16 vCPUs (AMD EPYC).", "Together these used 36 vCPU-minutes."]}}